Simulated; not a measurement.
{"formula": "Ba2Pd5Ge3", "space_group": "Ibam", "property": "electric field gradients and quadrupole couplings", "method": {"name": "r²SCAN", "program": "our DFT code", "known_error": "In our tests on 74 crystals, 83 quadrupole couplings of various elements lay typically 10% from the measured ones, and within 25% four times in five, though small ones can be far off."}, "notes": ["The gradients are for atoms at rest. Vzz is the tensor's principal value of largest size. A coupling is the size of eQVzz/h, for the isotope's tabulated quadrupole moment Q (Stone, IAEA, INDC(NDS)-0833, 2021). A site's number counts its element's sites in the structure's order."], "caution": "Some of these results are doubtful; see the notes after them.", "values": {"sites": {"Ba": {"Vzz_1e21_V_per_m2": -4.08, "asymmetry": 0.93, "Vzz_axis": "at 48° to its shortest bond (to Pd)", "isotope": "137Ba", "quadrupole_coupling_size_MHz": 23.3, "highest_NQR_line_MHz": 13.2}, "Pd1": {"Vzz_1e21_V_per_m2": 9.04, "asymmetry": 0.31, "isotope": "105Pd", "quadrupole_coupling_size_MHz": 144, "highest_NQR_line_MHz": 42.5}, "Pd2": {"Vzz_1e21_V_per_m2": 7.61, "asymmetry": 0.04, "isotope": "105Pd", "quadrupole_coupling_size_MHz": 121, "highest_NQR_line_MHz": 36.4}, "Pd3": {"Vzz_1e21_V_per_m2": -5.05, "asymmetry": 0.5, "isotope": "105Pd", "quadrupole_coupling_size_MHz": 80.6, "highest_NQR_line_MHz": 23.2}, "Ge1": {"Vzz_1e21_V_per_m2": -2.39, "asymmetry": 0.18, "isotope": "73Ge", "quadrupole_coupling_size_MHz": 11.3, "highest_NQR_line_MHz": 1.88}, "Ge2": {"Vzz_1e21_V_per_m2": -2.55, "asymmetry": 0.5, "isotope": "73Ge", "quadrupole_coupling_size_MHz": 12.1, "highest_NQR_line_MHz": 1.97}}}, "structure": {"cell": {"a": 10.133, "b": 12.912, "c": 6.466}, "sites": [["Ba", "8j", 0.2482, 0.3679, 0], ["Pd", "4a", 0, 0, 0.25], ["Pd", "8g", 0, 0.2355, 0.25], ["Pd", "8j", 0.1272, 0.6122, 0], ["Ge", "4b", 0.5, 0, 0.25], ["Ge", "8j", 0.1164, 0.1212, 0]], "relaxed_in": "r²SCAN", "starting_structure": "a calculated one from the Alexandria database"}, "ground_state": {"method": "r²SCAN", "program": "our DFT code", "energy_above_hull_meV_per_atom": 62, "magnetic_order": "none"}, "notes_on_the_results": {"notes": ["The gradient at Pd1, Pd2 and Pd3 is what is left of large parts that cancel. In our repeats of gradients over 0.3 × 10²¹ V/m² that passed our other checks, our DFT code's and VASP's sizes differed by over a quarter at 3 of 36 sites of Pd and 12 of 55 of Pt.", "At Pd1, Pd2, Pd3, Ge1 and Ge2, a coarser mesh of k-points may change the gradient by up to a quarter, or by 0.04 × 10²¹ V/m² where it is small.", "Where the asymmetry is near 1, Vzz's sign and axis say little."]}, "run_times": {"this_property": ["Our DFT code, r²SCAN single point with electric field gradients, 2 runs (20 atoms): 32 s (256 k-points) and 51 s (540 k-points) on 16 vCPUs (Intel Xeon)."]}}